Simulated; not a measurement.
{"material": "amorphous SiO₂/largely crystalline HfO₂ with an oxide layer of 50% Lu and 50% Nd", "family": "dipole layers between amorphous silica and largely crystalline hafnia", "design": {"dopant": "Lu", "codopant": "Nd", "share": 50}, "added_cations_1e14_per_cm2": {"Lu": 3.63, "Nd": 3.63}, "method": "Learned potentials made this structure. NEP89 quenched the two films, and PET-MAD relaxed them, and then, with every mass set to 25 u, melted the middle of the stack at 5000 K, held it at 3200 K for 4.5 ps, cooled it to 1400 K in 9 ps and then to 100 K, and relaxed it. r²SCAN in our DFT code at 500 eV (PAW, Γ point, dipole correction) then relaxed it for up to 12 steps, towards 0.12 eV/Å. Atoms tagged 0 stayed where the potentials put them, and those tagged 2 moved as one body. The undoped stacks' and crystalline oxides' values were calculated beforehand in our DFT code, with the same PAW files. A threshold shift is the vacuum step of a blank, which is the same stack with a layer of HfO₂, less this stack's. The learned potential is poor for open 4f shells, so it melted La in place of Nd, and only the DFT relaxation tells the two apart. There Nd is trivalent, with its 4f electrons held in the core, so their levels are left out of the gap.", "check_against_measurements": "This method missed its check: for six elements, differences between mean shifts were 0.32 V off, where 0.25 was allowed and predicting no change gives 0.44. That supports a large change's direction, and not its size. The other quantities are unchecked. No measured shift was compared for Lu. No measured shift was compared for Nd.", "limits": "There is no silicon channel, gate metal or fixed charge, and the layer was put at the interface by hand. The potentials have no explicit long-range electrostatics. PET-MAD's energies favour large dipoles more than r²SCAN's do, so it probably exaggerates differences between layers. The slab's free faces can set its gap. The melt's height is fixed by an assumed volume for each oxide, which the added thickness mostly repeats.", "note": "This is one small glass. Its step scatters from glass to glass by 0.6 to 1.2 V, depending on the layer, so only the mean of many is a prediction. A state's shares are as our DFT code divides it among the atoms, and another division would give other shares.", "caution": "Some of these results are doubtful; see the notes after them.", "zero_of_the_shifts": "The blank only adds HfO₂ to HfO₂, which should shift nothing, yet its vacuum step lies 0.26 ± 0.05 V from that of the stack with no layer, for an unknown cause. So the zero of these shifts is unsure by about that much, and those from the blank were mostly more negative than the measured ones.", "threshold_shift_of_all_cells_V": {"mean": -0.295, "standard_error": 0.064, "cells": 128, "mean_from_the_stack_with_no_layer": -0.03}, "r2SCAN": {"vacuum_step_hafnia_less_silica_eV": -0.472, "slab_gap_eV": 3.794, "highest_filled_state_shares": {"O": 0.96, "Si": 0.0, "Hf": 0.04, "Lu": 0.0, "Nd": 0.0}, "lowest_empty_state_shares": {"O": 0.65, "Si": 0.11, "Hf": 0.03, "Lu": 0.09, "Nd": 0.13}, "threshold_shift_V": -0.412, "largest_force_left_eV_per_angstrom": 0.107, "dopants": {"Lu": {"effective_coordination_number": 4.87, "oxygen_bond_angstrom": 2.193, "share_of_its_oxygens_on_Si": 0.47, "share_of_its_oxygens_on_Hf": 0.4}, "Nd": {"effective_coordination_number": 5.0, "oxygen_bond_angstrom": 2.351, "share_of_its_oxygens_on_Si": 0.26, "share_of_its_oxygens_on_Hf": 0.68}}, "Si_O_Si_bridges": 44, "oxygens_on_one_Si": 9, "O_O_bonds": 0}, "structure_from_the_learned_potentials": {"cell_angstrom": [10.5, 10.5, 29.0], "elements": "O Si O O O O Si O O O Si O O Si O O Si Si Si O O Si O O O Si Si O Si O O O Si O O Si Si O O Si O Si O Si O O O O Si Si O O Si O O Si O O Si O O O O O O O Si O O O Si O O O Hf O O O O O Hf O O Hf O O Hf O O O Hf O O O Hf O O O Hf O Hf O O O O O O O O O O O Hf O O Hf Hf Hf O O Hf O O Hf Hf Hf Hf Hf Hf Hf O O O Hf Hf Hf O O O O O O Hf O Lu Nd O Nd Nd O O Lu Lu Lu O O O Nd O O O O O O", "tags": "01001000101100110111010010110011010010011000100000010010000101110110111111221222111211221221211221211122211212222211212222212122211111112111121211111111111111111111", "positions_angstrom": [[7.891, 5.193, 6.245], [9.235, 1.712, 10.642], [6.822, 0.282, 7.975], [1.609, 0.13, 7.925], [2.278, 1.196, 10.012], [0.536, 1.276, 5.804], [8.693, 3.921, 6.909], [8.406, 7.182, 7.946], [4.437, 1.409, 11.817], [0.491, 7.145, 7.838], [8.9, 4.693, 10.006], [7.824, 1.691, 9.782], [2.058, 3.404, 5.295], [9.74, 7.282, 8.885], [9.708, 6.12, 10.035], [6.888, 8.948, 10.022], [4.563, 2.6, 8.184], [4.591, 5.668, 15.759], [2.438, 8.27, 11.374], [7.368, 4.943, 10.491], [5.439, 8.671, 7.678], [9.98, 9.185, 11.108], [3.94, 5.146, 5.156], [1.858, 6.798, 5.566], [2.873, 7.746, 9.873], [4.308, 0.776, 5.855], [5.994, 5.725, 10.799], [3.7, 1.27, 16.198], [6.03, 9.64, 8.828], [7.02, 7.79, 5.772], [6.252, 9.394, 12.671], [4.04, 2.894, 9.675], [7.302, 1.797, 8.241], [9.77, 8.732, 9.567], [4.41, 7.724, 5.41], [0.564, 7.515, 6.242], [7.055, 8.472, 11.576], [9.622, 7.086, 5.614], [4.414, 2.258, 5.106], [3.545, 4.06, 10.712], [10.087, 0.28, 11.21], [1.221, 1.483, 8.728], [6.127, 2.892, 8.281], [3.434, 6.524, 5.892], [4.933, 4.659, 11.458], [3.928, 3.719, 7.229], [5.436, 10.142, 5.498], [4.317, 1.161, 7.446], [8.194, 6.815, 6.366], [3.628, 3.622, 5.64], [8.135, 2.38, 6.957], [3.116, 9.748, 11.567], [0.884, 2.815, 6.224], [3.536, 6.479, 7.502], [10.237, 1.678, 9.266], [1.424, 10.497, 6.303], [8.848, 4.271, 8.47], [2.868, 0.084, 5.567], [5.616, 8.594, 6.061], [9.642, 3.507, 10.837], [0.703, 9.109, 5.985], [5.273, 6.744, 14.728], [2.619, 3.586, 11.918], [4.821, 10.413, 9.685], [10.112, 3.799, 6.136], [2.88, 5.194, 9.771], [3.603, 6.49, 9.114], [1.507, 2.741, 7.74], [5.195, 6.373, 9.535], [8.65, 8.623, 11.941], [3.642, 0.528, 10.679], [0.827, 8.441, 11.616], [3.157, 6.297, 20.195], [4.892, 8.663, 18.007], [10.122, 0.636, 22.364], [8.374, 10.02, 22.078], [7.342, 3.613, 16.756], [6.622, 9.698, 23.889], [8.373, 7.296, 21.885], [8.37, 2.047, 21.878], [0.081, 4.922, 18.74], [1.803, 3.81, 18.942], [1.773, 9.088, 17.868], [4.871, 8.551, 23.466], [10.028, 9.337, 16.289], [5.055, 0.696, 18.241], [1.371, 8.552, 23.47], [1.37, 4.774, 22.08], [5.805, 1.852, 14.131], [4.871, 10.021, 22.075], [8.371, 3.298, 23.464], [6.849, 3.204, 19.731], [8.372, 4.772, 22.078], [1.121, 1.174, 17.971], [8.315, 7.283, 19.614], [3.123, 2.005, 23.834], [3.126, 7.257, 23.842], [10.098, 6.156, 20.293], [6.622, 5.885, 22.369], [6.42, 6.983, 11.762], [10.326, 10.088, 18.099], [8.445, 0.561, 18.289], [4.869, 4.773, 22.079], [6.618, 7.257, 23.837], [6.62, 2.006, 23.832], [4.83, 3.339, 18.168], [9.878, 3.238, 19.626], [4.868, 7.298, 21.882], [10.114, 8.595, 19.478], [4.869, 2.047, 21.878], [10.118, 2.004, 23.837], [1.371, 10.022, 22.077], [3.121, 0.636, 22.363], [1.368, 7.3, 21.888], [1.172, 6.549, 18.164], [8.41, 1.904, 19.812], [8.373, 8.55, 23.468], [6.524, 4.673, 18.345], [3.12, 9.698, 23.89], [1.368, 2.049, 21.88], [4.87, 3.298, 23.464], [10.123, 9.697, 23.893], [10.119, 7.255, 23.846], [1.562, 7.725, 19.775], [10.121, 5.888, 22.372], [1.271, 2.079, 19.755], [1.37, 3.3, 23.466], [6.623, 0.635, 22.362], [3.12, 5.888, 22.371], [6.642, 9.864, 18.44], [8.522, 5.564, 18.245], [3.129, 1.35, 20.174], [6.619, 0.74, 20.224], [8.915, 4.712, 15.949], [4.725, 7.617, 19.812], [5.004, 2.047, 19.706], [6.62, 4.446, 23.892], [6.519, 6.035, 19.998], [9.268, 6.607, 15.513], [8.51, 1.767, 12.169], [6.619, 10.304, 16.348], [10.121, 4.445, 23.894], [3.511, 9.984, 17.2], [3.119, 4.446, 23.894], [6.525, 1.086, 12.43], [1.258, 7.436, 16.056], [1.987, 2.71, 14.453], [2.507, 3.327, 16.67], [8.005, 8.525, 15.631], [5.427, 5.845, 17.158], [6.643, 8.551, 20.026], [5.792, 1.89, 16.27], [4.409, 8.362, 13.811], [3.887, 2.825, 13.573], [3.188, 8.843, 20.081], [3.287, 8.977, 15.493], [7.91, 8.287, 17.866], [0.261, 2.941, 13.042], [10.184, 0.766, 20.254], [4.595, 4.072, 15.253], [3.041, 7.411, 12.584], [2.982, 5.871, 15.98], [0.132, 4.293, 16.789], [9.3, 3.885, 14.259]]}, "structure_after_r2SCAN": {"cell_angstrom": [10.5, 10.5, 29.0], "elements": "O Si O O O O Si O O O Si O O Si O O Si Si Si O O Si O O O Si Si O Si O O O Si O O Si Si O O Si O Si O Si O O O O Si Si O O Si O O Si O O Si O O O O O O O Si O O O Si O O O Hf O O O O O Hf O O Hf O O Hf O O O Hf O O O Hf O O O Hf O Hf O O O O O O O O O O O Hf O O Hf Hf Hf O O Hf O O Hf Hf Hf Hf Hf Hf Hf O O O Hf Hf Hf O O O O O O Hf O Lu Nd O Nd Nd O O Lu Lu Lu O O O Nd O O O O O O", "tags": "01001000101100110111010010110011010010011000100000010010000101110110111111221222111211221221211221211122211212222211212222212122211111112111121211111111111111111111", "positions_angstrom": [[7.891, 5.193, 6.245], [9.3, 1.735, 10.617], [6.822, 0.282, 7.975], [1.609, 0.13, 7.925], [2.275, 1.192, 9.999], [0.536, 1.276, 5.804], [8.693, 3.921, 6.909], [8.406, 7.182, 7.946], [4.402, 1.401, 11.806], [0.491, 7.145, 7.838], [8.915, 4.71, 10.0], [7.819, 1.702, 9.815], [2.058, 3.404, 5.295], [9.74, 7.282, 8.885], [9.718, 6.135, 10.036], [6.953, 8.957, 9.963], [4.563, 2.6, 8.184], [4.728, 6.044, 15.463], [2.46, 8.255, 11.319], [7.386, 4.951, 10.502], [5.439, 8.671, 7.678], [10.02, 9.196, 11.051], [3.94, 5.146, 5.156], [1.858, 6.798, 5.566], [2.895, 7.777, 9.809], [4.308, 0.776, 5.855], [6.013, 5.756, 10.793], [3.972, 1.746, 15.575], [6.03, 9.64, 8.828], [7.02, 7.79, 5.772], [6.373, 9.556, 12.543], [4.045, 2.89, 9.669], [7.302, 1.797, 8.241], [9.771, 8.747, 9.522], [4.41, 7.724, 5.41], [0.564, 7.515, 6.242], [7.122, 8.523, 11.522], [9.622, 7.086, 5.614], [4.414, 2.258, 5.106], [3.549, 4.08, 10.687], [10.119, 0.28, 11.13], [1.221, 1.483, 8.728], [6.127, 2.892, 8.281], [3.434, 6.524, 5.892], [4.939, 4.682, 11.416], [3.928, 3.719, 7.229], [5.436, 10.142, 5.498], [4.317, 1.161, 7.446], [8.194, 6.815, 6.366], [3.628, 3.622, 5.64], [8.135, 2.38, 6.957], [3.139, 9.734, 11.539], [0.884, 2.815, 6.224], [3.536, 6.479, 7.502], [10.215, 1.666, 9.196], [1.424, 10.497, 6.303], [8.848, 4.271, 8.47], [2.868, 0.084, 5.567], [5.616, 8.594, 6.061], [9.702, 3.509, 10.75], [0.703, 9.109, 5.985], [5.489, 7.078, 14.471], [2.584, 3.585, 11.84], [4.843, 10.421, 9.692], [10.112, 3.799, 6.136], [2.894, 5.21, 9.74], [3.629, 6.501, 9.102], [1.507, 2.741, 7.74], [5.222, 6.392, 9.513], [8.711, 8.633, 11.915], [3.635, 0.532, 10.667], [0.856, 8.439, 11.552], [3.417, 6.71, 19.675], [5.09, 9.182, 17.465], [10.394, 1.064, 21.843], [8.647, 10.448, 21.556], [7.527, 4.199, 16.24], [6.895, 10.126, 23.368], [8.645, 7.724, 21.364], [8.642, 2.474, 21.357], [0.293, 5.349, 18.274], [2.032, 4.274, 18.533], [1.987, 9.497, 17.459], [5.144, 8.978, 22.945], [10.38, 9.945, 15.766], [5.301, 1.177, 17.678], [1.643, 8.98, 22.949], [1.643, 5.201, 21.559], [6.044, 2.324, 13.739], [5.143, 10.449, 21.553], [8.643, 3.725, 22.943], [7.12, 3.611, 19.191], [8.644, 5.199, 21.556], [1.573, 1.58, 17.481], [8.586, 7.755, 19.072], [3.395, 2.433, 23.312], [3.398, 7.684, 23.321], [10.345, 6.601, 19.79], [6.894, 6.313, 21.847], [6.453, 7.052, 11.709], [10.621, 10.571, 17.642], [8.725, 1.025, 17.748], [5.142, 5.201, 21.557], [6.89, 7.685, 23.316], [6.893, 2.433, 23.31], [5.044, 3.777, 17.741], [10.129, 3.639, 19.12], [5.14, 7.725, 21.361], [10.338, 9.031, 18.951], [5.142, 2.474, 21.356], [10.39, 2.432, 23.315], [1.643, 10.45, 21.556], [3.393, 1.064, 21.841], [1.64, 7.727, 21.366], [1.418, 6.951, 17.704], [8.664, 2.314, 19.295], [8.645, 8.977, 22.947], [6.738, 5.128, 17.903], [3.392, 10.126, 23.369], [1.64, 2.477, 21.359], [5.142, 3.725, 22.942], [10.395, 10.124, 23.372], [10.391, 7.682, 23.325], [1.834, 8.149, 19.28], [10.393, 6.315, 21.85], [1.55, 2.514, 19.272], [1.642, 3.728, 22.945], [6.896, 1.062, 21.841], [3.392, 6.316, 21.849], [6.88, 10.29, 17.859], [8.751, 6.052, 17.745], [3.4, 1.744, 19.669], [6.884, 1.144, 19.685], [9.146, 5.317, 15.507], [4.99, 7.994, 19.24], [5.267, 2.455, 19.212], [6.893, 4.874, 23.37], [6.793, 6.45, 19.538], [9.656, 7.198, 15.116], [8.678, 1.823, 12.174], [6.941, 10.812, 15.805], [10.393, 4.873, 23.372], [3.668, 10.514, 16.762], [3.392, 4.874, 23.372], [6.612, 1.292, 12.158], [1.456, 7.918, 15.676], [1.947, 3.06, 14.382], [2.726, 3.866, 16.343], [8.412, 9.158, 15.087], [5.429, 6.304, 16.943], [6.893, 8.965, 19.441], [6.083, 2.428, 15.847], [4.499, 8.604, 13.537], [3.91, 2.842, 13.544], [3.486, 9.241, 19.565], [3.383, 9.427, 15.107], [8.177, 8.754, 17.289], [0.309, 3.164, 12.946], [10.474, 1.178, 19.702], [4.735, 4.432, 15.0], [3.094, 7.414, 12.511], [3.116, 6.269, 15.568], [0.318, 4.727, 16.327], [9.435, 4.571, 13.768]]}, "notes_on_the_results": {"known_limit": "Where our DFT code holds a lanthanide's 4f shell in the core, it uses pslibrary's PAW files with an added f projector. That projector was set by agreement with VASP, so a repeat in VASP isn't wholly independent. "}, "run_times": ["melt and quench of 2 cells with the learned potential PET-MAD, 64 runs (164 atoms): 2,451 to 6,297 s each on 4 vCPUs (AMD EPYC, Intel Xeon).", "r²SCAN relaxation in our DFT code, 128 runs (164 atoms): 128 to 1,250 s each on 16 vCPUs (AMD EPYC, Intel Xeon).", "HSE06 single point in our DFT code, 4 runs (164 atoms): 422 to 1,020 s each on 16 vCPUs (AMD EPYC, Intel Xeon)."]}